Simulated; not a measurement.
{"series": "Capture at the levels of Mg_Ga–S_O in β-Ga₂O₃", "what_changes": "the charge", "about": "These values are gathered from the members' own records, and the series may have further members that aren't given here. A pair of members is compared in the methods that have both. The methods disagree on it if two put it in opposite orders, each by more than any stated margin, and it's otherwise too close to tell if one is within that margin. Signs are counted likewise. A percentage is null where the mean size is within the margin. Agreement between methods doesn't show that they're right.", "quantities": [{"quantity": "the level above the valence band, in eV", "methods_and_checks": ["DFT, in supercells of 120 to 224 sites, with the screened hybrid HSE06, r²SCAN with 1/ε∞ of exact exchange (DD-r²SCAN), the middle-range hybrid HISS and plain r²SCAN. Each has its own band edges and its own curves, along the line between the two charges' minima. A small v is a vacancy. HSE06's levels passed their lab check, missing 55 measured ones, mostly in Si, Ge and GaN, by 0.13 eV on average (10% of the gap), while HISS's and r²SCAN's failed it. HSE06's differences within a host missed by 0.14 eV, nearly their own mean size, its only three in oxides were about 0.4 eV too shallow, and no gate oxide or silicon nitride was checked."], "members": [{"member": "(+3/+2)", "note": "It lies on site 1 of O's 3 kinds (3 Ga at a mean 1.91 Å in the crystal) and site 2 of Ga's 2 kinds (6 O at a mean 2.00 Å in the crystal). +2 is never the stable charge. Its own record has further notes. In Mg_Ga–S_O(+3), S has left its site.", "HSE06": 2.62, "DD-r²SCAN": 3.27, "HISS": 3.37, "r²SCAN": 1.53}, {"member": "(+2/+1)", "note": "It lies on site 1 of O's 3 kinds (3 Ga at a mean 1.91 Å in the crystal) and site 2 of Ga's 2 kinds (6 O at a mean 2.00 Å in the crystal). +2 is never the stable charge.", "HSE06": 0.84, "DD-r²SCAN": 1.51, "HISS": 1.38}, {"member": "(+1/0)", "note": "It lies on site 1 of O's 3 kinds (3 Ga at a mean 1.91 Å in the crystal) and site 2 of Ga's 2 kinds (6 O at a mean 2.00 Å in the crystal). 0 is never the stable charge. Its own record has further notes.", "HSE06": 2.38, "DD-r²SCAN": 2.97, "HISS": 3.08, "r²SCAN": 1.27}, {"member": "(0/-1)", "note": "It lies on site 1 of O's 3 kinds (3 Ga at a mean 1.91 Å in the crystal) and site 2 of Ga's 2 kinds (6 O at a mean 2.00 Å in the crystal). 0 is never the stable charge. Its own record has further notes.", "HSE06": 1.69, "DD-r²SCAN": 2.36, "HISS": 2.24, "r²SCAN": 0.96}]}, {"quantity": "the mean of the two charges' relaxation energies, in eV", "methods_and_checks": ["DFT, in supercells of 120 to 224 sites, with the screened hybrid HSE06, r²SCAN with 1/ε∞ of exact exchange (DD-r²SCAN), the middle-range hybrid HISS and plain r²SCAN. Each has its own band edges and its own curves, along the line between the two charges' minima. A small v is a vacancy. These missed their lab check: 20 in HSE06, mostly in GaN, were too large by 0.17 eV on average (53% of their mean), as an offset and not a factor, though changes within a host were good to 28%."], "members": [{"member": "(+3/+2)", "note": "It lies on site 1 of O's 3 kinds (3 Ga at a mean 1.91 Å in the crystal) and site 2 of Ga's 2 kinds (6 O at a mean 2.00 Å in the crystal). +2 is never the stable charge. Its own record has further notes. In Mg_Ga–S_O(+3), S has left its site. HSE06's, DD-r²SCAN's, HISS's and r²SCAN's rest on an extended curve.", "HSE06": 2.77, "DD-r²SCAN": 2.87, "HISS": 3.04, "r²SCAN": 2.43}, {"member": "(+2/+1)", "note": "It lies on site 1 of O's 3 kinds (3 Ga at a mean 1.91 Å in the crystal) and site 2 of Ga's 2 kinds (6 O at a mean 2.00 Å in the crystal). +2 is never the stable charge. r²SCAN's rests on an extended curve.", "HSE06": 1.12, "DD-r²SCAN": 1.21, "HISS": 1.26, "r²SCAN": 0.95}, {"member": "(+1/0)", "note": "It lies on site 1 of O's 3 kinds (3 Ga at a mean 1.91 Å in the crystal) and site 2 of Ga's 2 kinds (6 O at a mean 2.00 Å in the crystal). 0 is never the stable charge. Its own record has further notes. HSE06's, DD-r²SCAN's, HISS's and r²SCAN's rest on an extended curve.", "HSE06": 2.64, "DD-r²SCAN": 2.94, "HISS": 3.14, "r²SCAN": 2.23}, {"member": "(0/-1)", "note": "It lies on site 1 of O's 3 kinds (3 Ga at a mean 1.91 Å in the crystal) and site 2 of Ga's 2 kinds (6 O at a mean 2.00 Å in the crystal). 0 is never the stable charge. Its own record has further notes. r²SCAN's rests on an extended curve.", "HSE06": 1.12, "DD-r²SCAN": 1.15, "HISS": 1.17, "r²SCAN": 0.95}], "agreement": {"margin": 0.03, "all methods": {"on_each_member's_sign": {"agree": 4, "disagree": 0}, "on_each_pair's_order": {"agree": 4}}, "DD-r²SCAN against HSE06": {"on_each_member's_sign": {"agree": 4, "disagree": 0}, "on_each_pair's_order": {"agree": 4}, "mean_difference": 0.13, "mean_absolute_difference_as_percent_of_the_mean_size": 6.8, "mean_absolute_difference_in_changes_between_members_as_percent_of_their_mean_size": 12.7}, "HISS against HSE06": {"on_each_member's_sign": {"agree": 4, "disagree": 0}, "on_each_pair's_order": {"agree": 4}, "mean_difference": 0.24, "mean_absolute_difference_as_percent_of_the_mean_size": 12.5, "mean_absolute_difference_in_changes_between_members_as_percent_of_their_mean_size": 22.9}, "r²SCAN against HSE06": {"on_each_member's_sign": {"agree": 4, "disagree": 0}, "on_each_pair's_order": {"agree": 5, "disagree": 0}, "mean_difference": -0.273, "mean_absolute_difference_as_percent_of_the_mean_size": 14.2, "mean_absolute_difference_in_changes_between_members_as_percent_of_their_mean_size": 13.8}}}, {"quantity": "the classical barrier to capturing an electron, in eV, where the level is in the gap and the curves give one under 2.5", "methods_and_checks": ["DFT, in supercells of 120 to 224 sites, with the screened hybrid HSE06, r²SCAN with 1/ε∞ of exact exchange (DD-r²SCAN), the middle-range hybrid HISS and plain r²SCAN. Each has its own band edges and its own curves, along the line between the two charges' minima. A small v is a vacancy. These missed their lab check: half of 16 in HSE06 were 0.12 to 2.3 eV where the measured activation energy is under 0.09, so a high one doesn't show that the real capture is slow."], "members": [{"member": "(+3/+2)", "note": "It lies on site 1 of O's 3 kinds (3 Ga at a mean 1.91 Å in the crystal) and site 2 of Ga's 2 kinds (6 O at a mean 2.00 Å in the crystal). +2 is never the stable charge. Its own record has further notes. In Mg_Ga–S_O(+3), S has left its site. HSE06's, DD-r²SCAN's, HISS's and r²SCAN's rest on an extended curve.", "DD-r²SCAN": 0.02, "HISS": 0.08}, {"member": "(+2/+1)", "note": "It lies on site 1 of O's 3 kinds (3 Ga at a mean 1.91 Å in the crystal) and site 2 of Ga's 2 kinds (6 O at a mean 2.00 Å in the crystal). +2 is never the stable charge."}, {"member": "(+1/0)", "note": "It lies on site 1 of O's 3 kinds (3 Ga at a mean 1.91 Å in the crystal) and site 2 of Ga's 2 kinds (6 O at a mean 2.00 Å in the crystal). 0 is never the stable charge. Its own record has further notes. HSE06's, DD-r²SCAN's, HISS's and r²SCAN's rest on an extended curve.", "DD-r²SCAN": 0.02, "HISS": 0.07}, {"member": "(0/-1)", "note": "It lies on site 1 of O's 3 kinds (3 Ga at a mean 1.91 Å in the crystal) and site 2 of Ga's 2 kinds (6 O at a mean 2.00 Å in the crystal). 0 is never the stable charge. Its own record has further notes."}]}, {"quantity": "the classical barrier to capturing a hole, in eV, where the level is in the gap and the curves give one under 2.5", "methods_and_checks": ["DFT, in supercells of 120 to 224 sites, with the screened hybrid HSE06, r²SCAN with 1/ε∞ of exact exchange (DD-r²SCAN), the middle-range hybrid HISS and plain r²SCAN. Each has its own band edges and its own curves, along the line between the two charges' minima. A small v is a vacancy. These missed their lab check: half of 16 in HSE06 were 0.12 to 2.3 eV where the measured activation energy is under 0.09, so a high one doesn't show that the real capture is slow."], "members": [{"member": "(+3/+2)", "note": "It lies on site 1 of O's 3 kinds (3 Ga at a mean 1.91 Å in the crystal) and site 2 of Ga's 2 kinds (6 O at a mean 2.00 Å in the crystal). +2 is never the stable charge. Its own record has further notes. In Mg_Ga–S_O(+3), S has left its site.", "HSE06": 0.01, "DD-r²SCAN": 0.0, "HISS": 0.0}, {"member": "(+2/+1)", "note": "It lies on site 1 of O's 3 kinds (3 Ga at a mean 1.91 Å in the crystal) and site 2 of Ga's 2 kinds (6 O at a mean 2.00 Å in the crystal). +2 is never the stable charge. DD-r²SCAN's and r²SCAN's rest on an extended curve.", "HSE06": 0.01, "DD-r²SCAN": 0.03, "HISS": 0.01}, {"member": "(+1/0)", "note": "It lies on site 1 of O's 3 kinds (3 Ga at a mean 1.91 Å in the crystal) and site 2 of Ga's 2 kinds (6 O at a mean 2.00 Å in the crystal). 0 is never the stable charge. Its own record has further notes.", "HSE06": 0.02, "DD-r²SCAN": 0.0, "HISS": 0.01}, {"member": "(0/-1)", "note": "It lies on site 1 of O's 3 kinds (3 Ga at a mean 1.91 Å in the crystal) and site 2 of Ga's 2 kinds (6 O at a mean 2.00 Å in the crystal). 0 is never the stable charge. Its own record has further notes. HSE06's, DD-r²SCAN's, HISS's and r²SCAN's rest on an extended curve.", "r²SCAN": 0.01}]}]}